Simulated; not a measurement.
{"formula": "TlYSnBr6", "space_group": "P-31c", "property": "refractive index and optical absorption", "method": {"name": "r²SCAN+rVV10 by independent particles, moved to HSE06's gap, without excitons, local fields, phonons or spin–orbit coupling", "program": "dft", "known_error": "In our tests on 54 crystals with direct gaps over 1.2 eV, it missed the refractive index measured below the gap by 3% on average, while Abbe numbers were about a quarter too high, and absorption near the edge was often only half the measured."}, "notes": ["If p, d or f levels of Tl form a band edge, spin–orbit coupling mixes them, which can shrink the spread between polarisations.", "The onsets share the error of HSE06's gap. In our tests on ten halides of Tl or Pb, HSE06 without spin–orbit coupling missed the measured gap by 0.3 eV on average, either way.", "In our tests on five halides of Tl or Pb, HSE06's gap with the coupling was 0.4 to 1.0 eV narrower than the measured one.", "The remaining notes are on the crystal's structure and ground state.", "The gap of a halide in r²SCAN+rVV10 is typically 25 to 35% too narrow, by our tests.", "With spin–orbit coupling a gap in r²SCAN+rVV10 is usually too narrow, so it needn't be nearer the real one than the gap without."], "caution": "Some of these results are doubtful; see the notes after them.", "structure": {"cell": {"a": 7.487, "c": 13.507}, "sites": [["Tl", "2b", 0, 0, 0], ["Y", "2c", "1/3", "2/3", 0.25], ["Sn", "2d", "2/3", "1/3", 0.25], ["Br", "12i", 0.0169, 0.3767, 0.1295]], "relaxed_in": "r²SCAN+rVV10", "starting_structure": "a calculated one from the Alexandria database"}, "values": {"refractive_index_at_long_wavelengths": 2.05, "electronic_permittivity": 4.18, "refractive_index_at_589_nm": 2.14, "refractive_index_at_589_nm_by_polarisation": {"across c": 2.17, "along c": 2.09}, "birefringence_at_long_wavelengths": 0.057, "birefringence_at_589_nm": 0.071, "abbe_number": 14, "onset_of_direct_absorption_at_1_per_μm_eV": 3.91, "onset_above_band_gap_eV": 0.08, "onset_of_direct_absorption_at_10_per_μm_eV": 4.15, "direct_absorption_at_589_nm_per_μm": 0, "efficiency_of_an_ideal_solar_cell_0.5_μm_thick_by_direct_absorption_percent": 0.1}, "ground_state": {"method": "r²SCAN+rVV10", "program": "dft", "energy_above_hull_meV_per_atom": 38, "magnetic_order": "none"}, "notes_on_the_results": {"notes": ["Every transition is moved up by 0.45 eV, which makes the least direct gap 3.84 eV, as in HSE06. That is also its band gap, to within 0.02 eV.", "The transition across r²SCAN+rVV10's least direct gap, at Γ, is allowed: its Kane energy 2|p|²/m is 1.48 eV, as a mean over polarisations (0.00 across c and 4.4 along c).", "Some polarisation reaches 1 per μm at 3.85 eV, and at 4.06 eV all of them do, a spread of 0.22 eV. By axis, it is first reached at 4.06 eV across c and 3.85 eV along c.", "Up to 11 eV, the mean ε₂, smoothed by 0.1 eV, has peaks of 8.5 at 4.4 eV, 3.9 at 5.0 eV and 6.8 at 6.0 eV.", "Spin–orbit coupling, which is left out, narrows the least direct gap by 0.23 eV, and may move the onsets by as much."]}, "run_times": {"this_property": ["HSE06 single point with band energies (18 atoms, 12 k-points, bands at 3 k-points): 36 s on 16 vCPUs (Intel Xeon).", "r²SCAN+rVV10 single point with independent-particle optics (18 atoms, 32 k-points, 201 bands, k·p interpolation between the k-points): 3.0 min on 4 vCPUs (Intel Xeon).", "r²SCAN+rVV10 single point with independent-particle optics (18 atoms, 32 k-points, 1 k-point for the optics, 54 empty bands): 52 s on 4 vCPUs (Intel Xeon).", "Together these used 25 vCPU-minutes."]}}